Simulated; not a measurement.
{"film": "amorphous In–Ga–Zn oxide (In:Ga:Zn = 2:1:3)", "defect": "one added H", "method": "Plane-wave PAW DFT in VASP 6.6.1, with the potentials In_d, Ga_d_GW, Zn, O and H, at 450 eV, in a periodic amorphous cell of about 72 metal atoms, made self-consistent at the one k-point (¼, ¼, ¼). Each run begins with a rough one in PBEsol, which in a charged cell gives a BRMIX warning, as it starts from neutral atoms. Every run is a single point at a structure that r²SCAN relaxed in our DFT code, in a cell that a learned potential had quenched. A defect's structure is a minimum from a search about one site. It needn't be the lowest there, nor its charge the stable one. The cell has one defect for about 100 O, and a uniform background cancels any charge. Its O are matched to the perfect film's by the least movement, which also names any vacant site, and a distance from the defect is from the nearest of that site and its H. The O K edge is the absorption of X-rays by one O's 1s electron, in the dipole approximation, as the mean of three polarisations. The cell is made self-consistent, without spin, with a whole 1s electron or half of one taken from that O and from the cell, in the meta-GGA r²SCAN or LAK. With that density held, the empty levels are found at four special k-points. A line's energy is its level, plus the cost in total energy of the whole hole in the same functional, plus one constant for each method, which puts crystalline ZnO's highest peak at 537.6 eV, the median of seven published spectra, which span 1.1 eV. Lines are Gaussians, 1 eV wide at half height, and there are no vibrations or excitations of a second electron. Everything is for 528 to 548 eV. The edge is where the cross-section first reaches 0.25 Mb, the mean energy is weighted by it, and a peak is a maximum that stands out by 3% of the highest. An initial-state shift is the depth of r²SCAN's 1s level with no hole, less the mean in the perfect cell. For that, the levels of the half of the atoms that lie furthest from the defect are aligned with the perfect cell's. The O is the hydroxyl's, or at a vacancy the one within 4 Å whose level the vacancy changes most, up or down. It's compared with the O at the same site of the perfect film. A film's spectrum would be the mean over all its O. The initial-state shifts aren't corrected for the charged defect's periodic images or background. In, Ga and Zn count as bonded to O within 2.65, 2.35 and 2.5 Å, and to H within 2.45, 2.2 and 2.25, and H to O within 1.3. Sites with no such form, which can be most of them, give no value. Two sites that lead to one form count once, and a quantity is over those that have it in all its methods.", "film's_making": "The film is modelled by 7 cubic, periodic and stoichiometric cells of 162 atoms, with no surface and no hydrogen of their own. A learned potential cooled each from a melt, at 10 K/ps from 1,900 to 700 K, at no pressure. 3 more of this film's cells were dropped for beginning to crystallise. r²SCAN relaxed the cells to zero pressure, though a cube keeps a shear stress of about 1 GPa, and aged them: it put a vacancy (neutral, and +2) or a proton at each O, or a hydride beside each metal atom, relaxed, undid that and relaxed again, and kept any form that was over 0.04 eV lower with no O–O or metal–metal bond. A wider search can still find lower ones. A sputtered or ALD film isn't made so, and its structure may differ.", "known_errors": "At three sites in r²SCAN with a whole hole, a 3×3×3 mesh in place of the four k-points changed the cross-section by 1% on average, and moved the edge and peaks by at most 0.1 eV, though a faint peak can come or go. No larger cell was tried, and no second code has repeated a spectrum.", "lab_check": "Six measured peaks of crystalline β-Ga₂O₃, In₂O₃ and Mg(OH)₂ were compared with our nearest ones. On the scale that we had fixed beforehand, from the highest peaks of ZnO and MgO, r²SCAN's with a whole hole were 1.0 eV off on average, or 30% of the peaks' spacing, which misses our bar of 15%. That matched different peaks of MgO, so after seeing the spectra we set the scale here on ZnO alone. On it the miss is 0.5 eV (15%) with a whole hole in either functional, which is no fresh test. Half a hole does as well on the oxides, but gives no separate first peak in the hydroxide. The heights weren't checked, and we found no measured spectrum of a film like these or of a defect.", "summary_of": "O K edges", "density_g/cm³": 6.06, "cells": 7, "the change from the perfect film in the edge of a hydroxyl's O at charge +1, in eV": {"values": 29, "how_many_of_those_are_of_a_form_that": {"lies over another that a wider search found at its site": 3, "leaves a lasting rearrangement of the film": 11}, "mean": {"r²SCAN, whole hole": 1.77, "r²SCAN, half a hole": 1.98, "LAK, whole hole": 1.87}, "standard_deviation": {"r²SCAN, whole hole": 0.32, "r²SCAN, half a hole": 0.38, "LAK, whole hole": 0.34}, "least": {"r²SCAN, whole hole": 1.03, "r²SCAN, half a hole": 1.07, "LAK, whole hole": 1.15}, "most": {"r²SCAN, whole hole": 2.54, "r²SCAN, half a hole": 2.87, "LAK, whole hole": 2.64}, "mean_by_the_atom's_neighbours,_or_for_a_hydroxyl's_H_by_its_O's": {"In2Zn (8 values)": {"r²SCAN, whole hole": 1.74, "r²SCAN, half a hole": 1.9, "LAK, whole hole": 1.83}, "In3 (3 values)": {"r²SCAN, whole hole": 2.07, "r²SCAN, half a hole": 2.18, "LAK, whole hole": 2.2}, "InGaZn (5 values)": {"r²SCAN, whole hole": 1.61, "r²SCAN, half a hole": 1.86, "LAK, whole hole": 1.65}, "InZn2 (5 values)": {"r²SCAN, whole hole": 1.82, "r²SCAN, half a hole": 2.07, "LAK, whole hole": 1.92}, "Zn3 (5 values)": {"r²SCAN, whole hole": 2.01, "r²SCAN, half a hole": 2.3, "LAK, whole hole": 2.1}}}, "the change from the perfect film in the mean energy of a hydroxyl's O at charge +1, in eV": {"values": 29, "how_many_of_those_are_of_a_form_that": {"lies over another that a wider search found at its site": 3, "leaves a lasting rearrangement of the film": 11}, "mean": {"r²SCAN, whole hole": 0.96, "r²SCAN, half a hole": 1.42, "LAK, whole hole": 0.99}, "standard_deviation": {"r²SCAN, whole hole": 0.24, "r²SCAN, half a hole": 0.26, "LAK, whole hole": 0.25}, "least": {"r²SCAN, whole hole": 0.39, "r²SCAN, half a hole": 0.72, "LAK, whole hole": 0.44}, "most": {"r²SCAN, whole hole": 1.4, "r²SCAN, half a hole": 1.84, "LAK, whole hole": 1.43}, "mean_by_the_atom's_neighbours,_or_for_a_hydroxyl's_H_by_its_O's": {"In2Zn (8 values)": {"r²SCAN, whole hole": 1.0, "r²SCAN, half a hole": 1.48, "LAK, whole hole": 1.02}, "In3 (3 values)": {"r²SCAN, whole hole": 1.1, "r²SCAN, half a hole": 1.59, "LAK, whole hole": 1.12}, "InGaZn (5 values)": {"r²SCAN, whole hole": 0.81, "r²SCAN, half a hole": 1.25, "LAK, whole hole": 0.83}, "InZn2 (5 values)": {"r²SCAN, whole hole": 1.14, "r²SCAN, half a hole": 1.61, "LAK, whole hole": 1.18}, "Zn3 (5 values)": {"r²SCAN, whole hole": 0.9, "r²SCAN, half a hole": 1.38, "LAK, whole hole": 0.93}}}, "the edge of a hydroxyl's O at charge +1, in eV": {"values": 29, "how_many_of_those_are_of_a_form_that": {"lies over another that a wider search found at its site": 3, "leaves a lasting rearrangement of the film": 11}, "mean": {"r²SCAN, whole hole": 533.43, "r²SCAN, half a hole": 533.48, "LAK, whole hole": 533.45}, "standard_deviation": {"r²SCAN, whole hole": 0.36, "r²SCAN, half a hole": 0.5, "LAK, whole hole": 0.34}, "least": {"r²SCAN, whole hole": 532.68, "r²SCAN, half a hole": 532.51, "LAK, whole hole": 532.73}, "most": {"r²SCAN, whole hole": 534.24, "r²SCAN, half a hole": 534.53, "LAK, whole hole": 534.18}, "mean_by_the_atom's_neighbours,_or_for_a_hydroxyl's_H_by_its_O's": {"In2Zn (8 values)": {"r²SCAN, whole hole": 533.23, "r²SCAN, half a hole": 533.17, "LAK, whole hole": 533.27}, "In3 (3 values)": {"r²SCAN, whole hole": 533.27, "r²SCAN, half a hole": 533.19, "LAK, whole hole": 533.36}, "InGaZn (5 values)": {"r²SCAN, whole hole": 533.56, "r²SCAN, half a hole": 533.73, "LAK, whole hole": 533.53}, "InZn2 (5 values)": {"r²SCAN, whole hole": 533.38, "r²SCAN, half a hole": 533.5, "LAK, whole hole": 533.43}, "Zn3 (5 values)": {"r²SCAN, whole hole": 533.8, "r²SCAN, half a hole": 533.94, "LAK, whole hole": 533.78}}}, "the mean energy of a hydroxyl's O at charge +1, in eV": {"values": 29, "how_many_of_those_are_of_a_form_that": {"lies over another that a wider search found at its site": 3, "leaves a lasting rearrangement of the film": 11}, "mean": {"r²SCAN, whole hole": 539.36, "r²SCAN, half a hole": 540.02, "LAK, whole hole": 539.36}, "standard_deviation": {"r²SCAN, whole hole": 0.26, "r²SCAN, half a hole": 0.27, "LAK, whole hole": 0.26}, "least": {"r²SCAN, whole hole": 538.88, "r²SCAN, half a hole": 539.47, "LAK, whole hole": 538.82}, "most": {"r²SCAN, whole hole": 539.85, "LAK, whole hole": 539.86}, "mean_by_the_atom's_neighbours,_or_for_a_hydroxyl's_H_by_its_O's": {"In2Zn (8 values)": {"r²SCAN, whole hole": 539.18, "r²SCAN, half a hole": 539.81, "LAK, whole hole": 539.18}, "In3 (3 values)": {"r²SCAN, whole hole": 539.24, "r²SCAN, half a hole": 539.84, "LAK, whole hole": 539.23}, "InGaZn (5 values)": {"r²SCAN, whole hole": 539.43, "r²SCAN, half a hole": 540.11, "LAK, whole hole": 539.42}, "InZn2 (5 values)": {"r²SCAN, whole hole": 539.51, "r²SCAN, half a hole": 540.16, "LAK, whole hole": 539.52}, "Zn3 (5 values)": {"r²SCAN, whole hole": 539.55, "r²SCAN, half a hole": 540.23, "LAK, whole hole": 539.53}}}}